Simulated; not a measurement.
{"formula": "Ag2MgGeSe4", "space_group": "I-4", "property": "electronic permittivity and Born charges", "method": {"name": "HSE06 perturbation theory, with the ions held, on the structure from r²SCAN+rVV10", "program": "dft", "known_error": "In our tests of HSE06 on 19 crystals without moments, the electronic permittivity was typically 2% from the measured one, and at worst 35% too low."}, "notes": ["The structure's stability wasn't tested in HSE06.", "The remaining notes are on the crystal's structure and ground state.", "r²SCAN+rVV10 puts Cu's and Ag's filled d levels too high, so such a compound's gap is typically 0.6 to 1.1 eV too narrow, and can close."], "caution": "Some of these results are doubtful; see the notes after them.", "structure": {"cell": {"a": 6.003, "c": 11.291}, "sites": [["Ag", "2a", 0, 0, 0], ["Ag", "2c", 0, 0.5, 0.25], ["Mg", "2b", 0, 0, 0.5], ["Ge", "2d", 0, 0.5, 0.75], ["Se", "8g", 0.2251, 0.2666, 0.63]], "relaxed_in": "r²SCAN+rVV10", "starting_structure": "a calculated one from the Alexandria database"}, "values": {"electronic_permittivity": null, "refractive_index": null, "principal_refractive_indices": null, "birefringence": null, "reflectance_below_the_gap": null, "electronic_polarisability_Å3_per_formula_unit": null, "electronic_permittivity_tensor": null, "born_charges_e": null}, "ground_state": {"method": "r²SCAN+rVV10", "program": "dft", "energy_above_hull_meV_per_atom": 29, "magnetic_order": "none"}, "notes_on_the_results": {"notes": ["The numbers that follow are only as calculated, and are too unsure to count as results. The response to a field didn't converge with the k-points of our usual mesh, and no finer one was run.", "Electronic permittivity ε∞, with the ions held: 6.20 in the plane of a and b and 5.98 along c, with a mean of 6.13. Well below the gap and above the vibrations, the mean gives a refractive index of 2.475, and the birefringence is 0.044, with the lower index for a field along c.", "Born charges in e, as means over directions: Ag1 +1.11, Ag2 +1.19 (principal values +0.79, +1.40 and +1.40), Mg +2.01, Ge +2.71, Se −1.76 (principal values −2.48, −1.56 and −1.23).", "Where the gap without exact exchange is narrow or closed, as it is here, HSE06's electronic permittivity can be far off."]}, "run_times": {"this_property": ["HSE06 single point (8 atoms, 36 k-points): 35 s on 16 vCPUs (AMD EPYC).", "HSE06 DFPT permittivity and Born charges with their ground state (8 atoms, 36 k-points): 20 min on 16 vCPUs (Intel Xeon).", "Together these used 5.4 vCPU-hours."]}}